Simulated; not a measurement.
{"formula": "Ti5Ga3", "space_group": "I4/mcm", "property": "shifts of the vibrations at Γ with pressure", "method": {"name": "harmonic modes at Γ, from force constants by displacements in r²SCAN, in cells with 2% less and more volume, with the shape and atoms relaxed, in the same magnetic order", "program": "The DFT code, with our own scripts for the modes and their slopes", "known_error": "In our only test on a metal, Sb, the slope was nearly twice the measured one, while in 14 insulators without moments, half of 62 measured slopes, all under 10 cm⁻¹ per GPa, were met within 0.4."}, "notes": ["A Grüneisen parameter is −d ln ν/d ln V, and a slope is that times the frequency over the bulk modulus, both at zero pressure and 0 K.", "In our tests, two codes' Grüneisen parameters differed by up to 0.15 for lines above 170 cm⁻¹, and mostly by up to 0.4 for those from 90 to 150, and none under 90 was compared. For a line near 90 cm⁻¹ that pressure softens fast, they were −5.9 and −4.4.", "In our tests on 20 non-magnetic metals in r²SCAN, 1.5 times the k-points along each axis changed the highest line's Grüneisen parameter by 3% or less in 18, and by 10 and 14% in the other two.", "The magnetic order lowers the symmetry, and so splits some lines. Their means are given.", "The k-points can move a metal's low modes far: in our tests a denser mesh raised one by half in one metal, and made a large imaginary one real in another.", "The remaining notes are on the crystal's structure and ground state.", "r²SCAN can give a metal moments that are too large, or that the real one lacks, and can choose the wrong order."], "caution": "Some of these results are doubtful; see the notes after them.", "values": {"highest_mode_slope_cm-1_per_GPa": 4.4, "highest_mode_gruneisen_parameter": 1.75, "least_gruneisen_parameter_of_modes_from_50_cm-1": 0.4, "modes": [{"frequency_cm-1": 108, "symmetry": "Eg", "allowed_in": "Raman", "gruneisen_parameter": 0.4, "slope_cm-1_per_GPa": 0.4, "kinetic_energy_and_motion": "Ga 65%, Ti 35%"}, {"frequency_cm-1": 125, "symmetry": "B1g", "allowed_in": "Raman", "gruneisen_parameter": 1.0, "slope_cm-1_per_GPa": 1.0, "kinetic_energy_and_motion": "Ga 67%, Ti 33%"}, {"frequency_cm-1": 125, "symmetry": "Eu", "allowed_in": "infrared", "gruneisen_parameter": 1.1, "slope_cm-1_per_GPa": 1.1, "kinetic_energy_and_motion": "Ga 58%, Ti 42%"}, {"frequency_cm-1": 129, "symmetry": "B1u", "allowed_in": "neither Raman nor infrared", "gruneisen_parameter": 1.1, "slope_cm-1_per_GPa": 1.2, "kinetic_energy_and_motion": "Ga 74%, Ti 26%"}, {"frequency_cm-1": 143, "symmetry": "A2u", "allowed_in": "infrared", "gruneisen_parameter": 1.5, "slope_cm-1_per_GPa": 1.7, "kinetic_energy_and_motion": "Ga 84%, Ti 16%"}, {"frequency_cm-1": 151, "symmetry": "Eg", "allowed_in": "Raman", "gruneisen_parameter": 1.5, "slope_cm-1_per_GPa": 1.9, "kinetic_energy_and_motion": "Ga 60%, Ti 40%"}, {"frequency_cm-1": 157, "symmetry": "Eu", "allowed_in": "infrared", "gruneisen_parameter": 1.3, "slope_cm-1_per_GPa": 1.7, "kinetic_energy_and_motion": "Ga 73%, Ti 27%"}, {"frequency_cm-1": 161, "symmetry": "A2g", "allowed_in": "neither Raman nor infrared", "gruneisen_parameter": 1.4, "slope_cm-1_per_GPa": 1.9, "kinetic_energy_and_motion": "Ga 69%, Ti 31%"}, {"frequency_cm-1": 162, "symmetry": "A1g", "allowed_in": "Raman", "gruneisen_parameter": 1.1, "slope_cm-1_per_GPa": 1.4, "kinetic_energy_and_motion": "Ga 60%, Ti 40%"}, {"frequency_cm-1": 167, "symmetry": "B2u", "allowed_in": "neither Raman nor infrared", "gruneisen_parameter": 1.8, "slope_cm-1_per_GPa": 2.4, "kinetic_energy_and_motion": "Ti 100%"}, {"frequency_cm-1": 168, "symmetry": "B2g", "allowed_in": "Raman", "gruneisen_parameter": 0.9, "slope_cm-1_per_GPa": 1.3, "kinetic_energy_and_motion": "Ti 54%, Ga 46%"}, {"frequency_cm-1": 179, "symmetry": "Eg", "allowed_in": "Raman", "gruneisen_parameter": 1.65, "slope_cm-1_per_GPa": 2.4, "kinetic_energy_and_motion": "Ti 70%, Ga 30%"}, {"frequency_cm-1": 192, "symmetry": "A2g", "allowed_in": "neither Raman nor infrared", "gruneisen_parameter": 1.5, "slope_cm-1_per_GPa": 2.4, "kinetic_energy_and_motion": "Ti 71%, Ga 29%"}, {"frequency_cm-1": 199, "symmetry": "A2u", "allowed_in": "infrared", "gruneisen_parameter": 0.97, "slope_cm-1_per_GPa": 1.6, "kinetic_energy_and_motion": "Ti 79%, Ga 21%"}, {"frequency_cm-1": 202, "symmetry": "B2g", "allowed_in": "Raman", "gruneisen_parameter": 1.39, "slope_cm-1_per_GPa": 2.3, "kinetic_energy_and_motion": "Ti 68%, Ga 32%"}, {"frequency_cm-1": 203, "symmetry": "B1g", "allowed_in": "Raman", "gruneisen_parameter": 1.48, "slope_cm-1_per_GPa": 2.4, "kinetic_energy_and_motion": "Ti 100%"}, {"frequency_cm-1": 204, "symmetry": "A2u", "allowed_in": "infrared", "gruneisen_parameter": 1.59, "slope_cm-1_per_GPa": 2.6, "kinetic_energy_and_motion": "Ti 51%, Ga 49%"}, {"frequency_cm-1": 206, "symmetry": "A2g", "allowed_in": "neither Raman nor infrared", "gruneisen_parameter": 1.49, "slope_cm-1_per_GPa": 2.5, "kinetic_energy_and_motion": "Ti 84%, Ga 16%"}, {"frequency_cm-1": 208, "symmetry": "B1u", "allowed_in": "neither Raman nor infrared", "gruneisen_parameter": 2.23, "slope_cm-1_per_GPa": 3.8, "kinetic_energy_and_motion": "Ti 74%, Ga 26%"}, {"frequency_cm-1": 215, "symmetry": "A1u", "allowed_in": "neither Raman nor infrared", "gruneisen_parameter": 2.05, "slope_cm-1_per_GPa": 3.6, "kinetic_energy_and_motion": "Ti 100%"}, {"frequency_cm-1": 217, "symmetry": "Eg", "allowed_in": "Raman", "gruneisen_parameter": 1.59, "slope_cm-1_per_GPa": 2.8, "kinetic_energy_and_motion": "Ti 71%, Ga 29%"}, {"frequency_cm-1": 220, "symmetry": "Eu", "allowed_in": "infrared", "gruneisen_parameter": 1.67, "slope_cm-1_per_GPa": 3.0, "kinetic_energy_and_motion": "Ti 96%"}, {"frequency_cm-1": 224, "symmetry": "Eu", "allowed_in": "infrared", "gruneisen_parameter": 1.74, "slope_cm-1_per_GPa": 3.2, "kinetic_energy_and_motion": "Ti 84%, Ga 16%"}, {"frequency_cm-1": 225, "symmetry": "A1g", "allowed_in": "Raman", "gruneisen_parameter": 1.68, "slope_cm-1_per_GPa": 3.1, "kinetic_energy_and_motion": "Ti 96%"}, {"frequency_cm-1": 242, "symmetry": "Eu", "allowed_in": "infrared", "gruneisen_parameter": 1.63, "slope_cm-1_per_GPa": 3.2, "kinetic_energy_and_motion": "Ti 77%, Ga 23%"}, {"frequency_cm-1": 250, "symmetry": "B1g", "allowed_in": "Raman", "gruneisen_parameter": 1.67, "slope_cm-1_per_GPa": 3.4, "kinetic_energy_and_motion": "Ti 67%, Ga 33%"}, {"frequency_cm-1": 253, "symmetry": "Eg", "allowed_in": "Raman", "gruneisen_parameter": 1.56, "slope_cm-1_per_GPa": 3.2, "kinetic_energy_and_motion": "Ti 85%"}, {"frequency_cm-1": 256, "symmetry": "Eu", "allowed_in": "infrared", "gruneisen_parameter": 1.44, "slope_cm-1_per_GPa": 3.0, "kinetic_energy_and_motion": "Ti 56%, Ga 44%"}, {"frequency_cm-1": 260, "symmetry": "B2g", "allowed_in": "Raman", "gruneisen_parameter": 1.4, "slope_cm-1_per_GPa": 3.0, "kinetic_energy_and_motion": "Ti 98%"}, {"frequency_cm-1": 268, "symmetry": "Eu", "allowed_in": "infrared", "gruneisen_parameter": 1.74, "slope_cm-1_per_GPa": 3.8, "kinetic_energy_and_motion": "Ti 64%, Ga 36%"}, {"frequency_cm-1": 275, "symmetry": "A1g", "allowed_in": "Raman", "gruneisen_parameter": 1.73, "slope_cm-1_per_GPa": 3.9, "kinetic_energy_and_motion": "Ti 64%, Ga 36%"}, {"frequency_cm-1": 295, "symmetry": "B2g", "allowed_in": "Raman", "gruneisen_parameter": 0.58, "slope_cm-1_per_GPa": 1.4, "kinetic_energy_and_motion": "Ti 80%, Ga 20%"}, {"frequency_cm-1": 309, "symmetry": "A2g", "allowed_in": "neither Raman nor infrared", "gruneisen_parameter": 1.75, "slope_cm-1_per_GPa": 4.4, "kinetic_energy_and_motion": "Ga 86%"}], "bulk_modulus_GPa": 123, "percent_change_of_axes_for_1_percent_of_volume": {"a": 0.3, "c": 0.4}}, "structure": {"cell": {"a": 10.221, "c": 4.963}, "sites": [["Ti", "4b", 0, 0.5, 0.25], ["Ti", "16k", 0.0783, 0.2233, 0], ["Ga", "4a", 0, 0, 0.25], ["Ga", "8h", 0.1633, 0.6633, 0]], "relaxed_in": "r²SCAN", "starting_structure": "a calculated one from the Materials Project"}, "ground_state": {"method": "r²SCAN", "program": "dft", "energy_above_hull_meV_per_atom": 0, "magnetic_order": "antiferromagnetic", "kind_of_order_is_decided_in_this_method": false}, "notes_on_the_results": {"notes": ["If it's really a metal, free electrons largely hide the infrared lines.", "Its harmonic spectrum, by frozen waves, isn't settled, since shifts of the atoms by about 0.003 Å changed the energy or the moments by more than harmonic forces allow. So its stability isn't known, and the same may have spoilt the numbers here.", "The remaining notes are on the crystal's structure and ground state.", "Learned potentials relaxed some other structures of this formula and put them higher, and DFT didn't calculate them, so one may still be lower.", "The magnetic order is undecided, since the lowest states are too close to rank with confidence.", "In its magnetic order, a distortion shifts atoms by up to 0.01 Å, which is averaged out in the structure that is given."]}, "run_times": {"this_property": ["r²SCAN relaxation in a fixed cell, 8 runs (32 atoms, 180 k-points, spin-polarised): from 74 s to 2.6 min (both of those: 2 steps) on 16 vCPUs, summing to 14 min.", "r²SCAN finite-difference Γ-point phonons with their ground state, 3 runs (32 atoms, 180 k-points, spin-polarised): 2.8 to 2.9 h each on 16 vCPUs (AMD EPYC), summing to 8.5 h.", "Together these used 140 vCPU-hours."]}}